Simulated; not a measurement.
{"formula": "Zr4Ti2C3Sb3", "space_group": "C2/c", "property": "orbital make-up of the electronic states", "method": {"name": "r²SCAN, with Löwdin's projections of the states", "program": "our DFT code", "known_error": "In our tests on 61 crystals, our DFT code and VASP agreed within 0.05 eV on a centre and 1 point on a share nine times in ten, but another choice of orbitals often changes a share by 10 to 60% of itself, and typically moves a centre by 0.1 eV, or by 0.3 for an early metal's d and 0.7 for a metal's p."}, "notes": ["Our DFT code projects the states on free atoms' orbitals, made orthogonal by Löwdin's method, and our own script averages over energy, so counts and shares are approximate.", "A shell's centre is the mean energy of the middle 80% of its filled states, over all its element's atoms, and its marks are the means around their 10% and 90% points. Its count includes its share of the bonds, so a formally empty shell has one too.", "Energies are from the Fermi level, and states are counted down to −17 eV. A shell may have gaps between its marks, so its centre is a mean and needn't be a level. Weight in a distant band can pull a mark far out, and the centre too.", "Densities of states are of both spins, and are converged to about 5%, except beside narrow peaks and in dips. Those at the Fermi level are averaged over about 0.1 eV, so beside a steep edge they take in its tail.", "The rest of the states lies in shells that aren't named, such as most elements' outer s, or in no orbital, as between the atoms. Most metals' empty p shells aren't projected on, so their neighbours' counts and shares take in part of that weight.", "These states are calculated without spin–orbit coupling, which would split Sb 5p."], "structure": {"cell": {"a": 10.169, "b": 5.869, "c": 14.101, "beta": 103.87}, "sites": [["Zr", "8f", 0.1132, 0.0824, 0.0891], ["Zr", "8f", 0.2198, 0.0837, 0.4109], ["Ti", "8f", 0.0573, 0.4166, 0.9208], ["C", "4c", 0.25, 0.25, 0], ["C", "8f", 0.0802, 0.2592, 0.5], ["Sb", "4e", 0, 0.8959, 0.25], ["Sb", "8f", 0.1565, 0.4265, 0.2497]], "relaxed_in": "r²SCAN", "starting_structure": "a calculated one from the Open Quantum Materials Database"}, "values": {"filled_shells": {"Zr 4d": {"electrons_per_atom": 3.0, "centre_eV": null, "lower_mark_eV": null, "upper_mark_eV": -0.5}, "Ti 3d": {"electrons_per_atom": 2.8, "centre_eV": -2.4, "lower_mark_eV": null, "upper_mark_eV": -0.3}, "C 2p": {"electrons_per_atom": 3.3, "centre_eV": -3.41, "lower_mark_eV": -4.8, "upper_mark_eV": -2.6}, "Sb 5s": {"electrons_per_atom": 1.6, "centre_eV": -9.97, "lower_mark_eV": -11.9, "upper_mark_eV": -6.0}, "Sb 5p": {"electrons_per_atom": 3.5, "centre_eV": -3.54, "lower_mark_eV": null, "upper_mark_eV": -1.0}}, "states_at_the_fermi_level_per_eV_per_atom": 0.53, "mean_states_per_eV_per_atom_in_ranges_from_the_fermi_level": {"−1.5 to 0 eV": 0.39, "−0.3 to 0 eV": 0.55, "0 to 0.3 eV": 0.52, "0 to 1.5 eV": 0.54}, "shares_at_the_fermi_level_percent": {"Zr 4d": 38, "Ti 3d": 28, "Sb 5p": 25, "C 2p": 4, "Sb 5s": 1, "the rest": 4}, "states_at_the_fermi_level_per_eV_per_atom_of_its_element": {"Zr 4d": 0.6, "Ti 3d": 0.9, "C 2p": 0.084, "Sb 5s": 0.024, "Sb 5p": 0.54}}, "ground_state": {"method": "r²SCAN", "program": "our DFT code", "energy_above_hull_meV_per_atom": 68, "magnetic_order": "none"}, "notes_on_the_results": {"notes": ["Part of Zr 4d lies far down, among the s bands, which pull its lower mark down to −8.2 eV, and can pull its centre too, which comes out at −2.96 eV, so neither is given as a value.", "Part of Ti 3d lies far down, among the s bands, which pull its lower mark down to −6.3 eV, so that isn't given as a value.", "Part of Sb 5p lies far down, among the s bands, which pull its lower mark down to −6.5 eV, so that isn't given as a value.", "Within 1.5 eV of the Fermi level the density of states, per eV and atom and averaged over about 0.1 eV, is highest (0.60) at +1.35 eV. Within 1.5 eV of the Fermi level it is lowest (0.23) at −1.10 eV."]}, "run_times": {"this_property": ["Our DFT code, r²SCAN single point with density of states (24 atoms, 147 k-points, 845-point k-mesh for the density of states): 58 s on 16 vCPUs (AMD EPYC)."]}}